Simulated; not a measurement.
{"formula": "Rb3CaAs2O6", "space_group": "P-3m1", "property": "magnetic ground state among collinear orders", "method": {"name": "r²SCAN", "program": "dft", "known_error": "On oxides and halides that come out as metals without a U in our tests, it told rightly whether a magnet has a net moment or is an antiferromagnet in 25 of 44, and gave moments to 32 of 38 that have no magnetic order. Its competing phases and elements may have used any of our builds. Put on one zero, their energies agreed within 0.13 meV per atom in nine of ten, but about one magnetic run in fifty ended in another state."}, "notes": ["The moments are spins alone, and a site's is that within a sphere whose radius is about 0.4 of its atom's shortest bond.", "Without a U, r²SCAN can turn an insulating oxide or halide with moments into a metal.", "r²SCAN can give a metal moments that are too large, or that the real one lacks, and can choose the wrong order."], "caution": "Some of these results are doubtful; see the notes after them.", "values": {"magnetic_order": "ferromagnetic", "kind_of_order_is_decided_in_this_method": false, "net_moment_μB_per_formula_unit": 1.0, "magnetisation_T": 0.05, "site_moments_μB": {"O": 0.09}, "spin_polarisation_at_fermi_level_percent": -100, "whole_band_gap_of_the_insulating_spin_eV": 4.3, "list_of_orders": [{"order": "parallel spins", "energy_meV_per_magnetic_atom": 0}, {"order": "no moments", "energy_meV_per_magnetic_atom": 14.5}]}, "structure": {"cell": {"a": 6.04, "c": 7.312}, "sites": [["Rb", "1a", 0, 0, 0], ["Rb", "2d", "1/3", "2/3", 0.3282], ["Ca", "1b", 0, 0, 0.5], ["As", "2d", "1/3", "2/3", 0.7835], ["O", "6i", 0.1814, 0.8186, 0.6898]], "relaxed_in": "r²SCAN", "starting_structure": "a calculated one from the Alexandria database"}, "ground_state": {"method": "r²SCAN", "program": "dft", "energy_above_hull_meV_per_atom": 64}, "notes_on_the_results": {"notes": ["By their coarse meshes of k-points, the list's energies can be several meV off.", "The polarisation is averaged over about 0.1 eV, and is negative since it favours the minority spin.", "The magnetic order is undecided, since a rougher run with opposed spins, which are slight within the atomic spheres, ended near or below parallel spins and wasn't followed up. The values are for the lowest of the other states.", "No state is clearly lower than this one, of those found from eight collinear starts. The list's distances and energies, per O, are from rougher runs with fewer k-points, on the structure relaxed from parallel spins. With the full k-points, and relaxed only where that promised a gain, the best other state lies 14.2 meV per O higher. One rougher run, whose opposed spins are slight within the atomic spheres, ended 2.5 meV per O above parallel spins, and isn't counted among the other states. So parallel spins may lead by less or not at all.", "The ground state's Fermi level lies about 0.4 eV below a gap of about 3.6 eV, with 1 hole between them for every 12 atoms. It is a half-metal, with its gap in the majority spin."]}}